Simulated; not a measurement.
{"formula": "ErZn", "space_group": "Pm-3m", "property": "Bader charges", "method": {"name": "r²SCAN, with Bader's analysis of the density", "program": "our DFT code", "known_error": "In our tests on ten compounds of lanthanides with 4f in the core, our DFT code's charge on the lanthanide was 0.03 to 0.08 e higher than VASP's, and no other element's differed by more."}, "notes": ["A Bader charge is not an oxidation state: in a salt it's usually smaller, and in an alloy it also counts how the atoms share the space.", "Our own script averages the atoms' charges, and gives any maximum of the density on a bond between two like atoms of a non-metal or metalloid to those atoms.", "Electrons between the atoms, as in an electride, count as an atom's unless the density has a maximum there.", "The remaining notes are on the crystal's structure and ground state.", "Er is calculated as trivalent, with its 4f electrons held in the core, so their moment and levels are left out. Its PAW file is pslibrary's, regenerated with an added f projector that was set by agreement with VASP."], "values": {"mean_charges_e": {"Er": 1.37, "Zn": -1.37}, "mean_basin_volumes_Å3": {"Er": 17.9, "Zn": 25.3}}, "structure": {"cell": {"a": 3.509}, "sites": [["Er", "1a", 0, 0, 0], ["Zn", "1b", 0.5, 0.5, 0.5]], "relaxed_in": "r²SCAN", "starting_structure": "a calculated one from the Materials Project"}, "ground_state": {"method": "r²SCAN", "program": "our DFT code", "energy_above_hull_meV_per_atom": 0, "magnetic_order_without_4f_moments": "none"}, "run_times": {"this_property": ["Our DFT code, r²SCAN single point with Bader charges (2 atoms, 5,324 k-points): 6 s on 4 vCPUs (AMD EPYC)."]}}